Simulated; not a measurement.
{"formula": "Na2Rh2SnO6", "space_group": "C2/m", "property": "effective masses", "method": {"name": "r²SCAN without spin–orbit coupling or phonons, as the bare bands' conductivity masses, averaged over each edge's carriers at 300 K", "program": "The DFT code and BoltzTraP2 26.3.1"}, "notes": ["A carrier's mass is the harmonic mean over directions.", "The distance to the next band is the least at one k-point, among the states within 0.1 eV of the edge.", "Coordinates of k are in the reciprocal axes of the conventional cell.", "The remaining notes are on the crystal's structure and ground state.", "In our tests on compounds of Rh, Ir, Pd, Pt or Au with oxygen or a halogen, the gap in r²SCAN was typically 30 to 50% narrower than HSE06's, which may itself be too wide."], "caution": "Some of these results are doubtful; see the notes after them.", "values": {"electron_mass_mₑ": 2.2, "electron_masses_by_direction_mₑ": {"at 6° from [10−1]": 1.7, "along b": 1.9, "at 2° from [101]": 4.3}, "electron_density_of_states_mass_mₑ": 3.9, "effective_density_of_conduction_states_at_300_K_per_cm3": 2e+20, "conduction_bottom_at": "near k = (0.71, 0, −0.29)", "distance_to_the_next_conduction_band_eV": 0.42, "hole_mass_mₑ": 6.9, "hole_masses_by_direction_mₑ": {"along b": 4.5, "at 4° from a": 5.5, "at 4° from the normal to the ab plane": 38}, "hole_density_of_states_mass_mₑ": 9.8, "effective_density_of_valence_states_at_300_K_per_cm3": 7.7e+20, "valence_top_at": "zone-boundary point k = (0, 1, 0.5)", "distance_to_the_next_valence_band_eV": 0.09}, "structure": {"cell": {"a": 5.345, "b": 9.353, "c": 5.719, "beta": 109.93}, "sites": [["Na", "4g", 0, 0.1734, 0], ["Rh", "4h", 0, 0.334, 0.5], ["Sn", "2c", 0, 0, 0.5], ["O", "4i", 0.2606, 0, 0.303], ["O", "8j", 0.2357, 0.171, 0.6943]], "relaxed_in": "r²SCAN", "starting_structure": "a calculated one from the Alexandria database"}, "ground_state": {"method": "r²SCAN", "program": "dft", "energy_above_hull_meV_per_atom": 12, "magnetic_order": "none"}, "notes_on_the_results": {"notes": ["The gap of these bands, 2.09 eV, is well under HSE06's with spin–orbit coupling, 3.67, but HSE06 can overstate the gaps of such compounds, so either may be the nearer."], "on_the_method": {"known_error": "We have no test on bands as narrow as its holes', whose masses depend strongly on the functional, and whose real carriers often hop as small polarons."}}, "run_times": {"this_property": ["r²SCAN single point with band energies, 2 runs (11 atoms, 80 k-points): 10 s (bands at 1 k-point) and 19 s (bands at 129 k-points) on 4 vCPUs (Intel Xeon).", "r²SCAN single point with band energies, 4 runs (11 atoms, 80 k-points): from 4 s (bands at 141 k-points) to 17 s (bands at 320 k-points) on 16 vCPUs, summing to 41 s.", "BoltzTraP2, band interpolation and Boltzmann transport (11 atoms, 5 bands, 525 irreducible k-points): 9 s on 4 vCPUs (AMD EPYC).", "Together these used 13 vCPU-minutes."]}}